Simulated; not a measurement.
{"formula": "GaAlP2", "space_group": "P-4m2", "property": "point defect", "of": {"defect": "Al on Ga's site"}, "method": {"name": "HSE06 supercell at one k-point, with the atoms held where r²SCAN left them after a search in PBEsol, and corrected for its size", "program": "VASP 6.6.1, with our DFT code for the band gap and the permittivities, and pydefect 0.10.1 for the correction", "known_error": "This sort of defect wasn't checked systematically, but donors' levels deeper than 0.1 eV were 0.3 eV from measured ones on average, and anion vacancies' 0.5 eV."}, "notes": ["Charges from +2 to −2 were calculated, in a supercell of 48 atoms whose images lie 10.2 Å apart. There, at one mean-value k-point, away from Γ, VASP relaxed 13 defect structures with PBEsol, and then, with r²SCAN, the best at each charge that the defect held. A relaxation stops, often at its first step in the second functional, once it is predicted to gain under 4 meV more in the first or 8 meV in the second, and that gain is counted. One that runs out of steps may have up to 50 meV left. The size correction (after Kumagai and Oba) uses a static permittivity of 10.4 to 10.5 by axis.", "VASP then ran HSE06 on one of the defect's structures and on the perfect cell, with the atoms held. Those are the states that were stable in r²SCAN or might become so, and the hybrid hasn't tested any other charge. The valence-band top is the perfect cell's highest level, moved by r²SCAN's step from its k-point to the true top, and the gap of 2.3 eV is HSE06's by our DFT code.", "An electron that might trap itself beside it wasn't sought. Only the nearest neighbours are listed, so longer bonds may be left out.", "The remaining notes are on the crystal's structure and ground state.", "The gap in r²SCAN is typically 20 to 30% too narrow, by our tests."], "caution": "Some of these results are doubtful; see the notes after them.", "structure": {"cell": {"a": 3.867, "c": 5.464}, "sites": [["Ga", "1a", 0, 0, 0], ["Al", "1c", 0.5, 0.5, 0.5], ["P", "2g", 0, 0.5, 0.2501]], "relaxed_in": "r²SCAN", "starting_structure": "a calculated one from the Materials Project"}, "values": {"host_band_gap_eV": 2.29, "stable_charges": [0], "transition_levels": []}, "ground_state": {"method": "r²SCAN", "program": "our DFT code", "energy_above_hull_meV_per_atom": 4, "magnetic_order": "none"}, "notes_on_the_results": {"notes": ["The defect is neutral at every Fermi level, with no level found in the gap. No positive state was found to be stable in the gap. No negative state was found to be stable in the gap.", "Counting from the valence-band top, the study from r²SCAN's energies, in the same gap, has no level in the gap.", "At a charge of 0, it has 4 P at 2.36 Å, where Ga had 4 P at 2.37 Å.", "Another form of this crystal is 1 meV per atom lower, so this one may be unstable to a distortion that this supercell can't hold."]}, "run_times": {"this_property": ["Our DFT code, r²SCAN single point (4 atoms, 108 k-points): 3 s on 4 vCPUs (AMD EPYC 9R45).", "Our DFT code, HSE06 single point with band energies (4 atoms, 108 k-points, bands at 1 k-point): 12 s on 16 vCPUs (Intel Xeon).", "Our DFT code, r²SCAN single point with band energies (4 atoms, 216 k-points, bands at 4 k-points): 5 s on 4 vCPUs (Intel Xeon 6975P-C).", "Our DFT code, r²SCAN DFPT Γ-point phonons, permittivity and Born charges with their ground state (4 atoms, 245 k-points, 700-point k-mesh for the density and further k-points of its own for the field's response): 22 s on 4 vCPUs (Intel Xeon 6975P-C).", "pydefect, finite-size charge corrections, 13 runs: 1 to 3 s each on 4 vCPUs (AMD EPYC), summing to 32 s.", "Its runs, timed or not, include those on the perfect crystal, and the semilocal search for the defect's structures."]}}